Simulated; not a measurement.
{"formula": "Sr0.5Y0.5PtSn", "space_group": "Pnma", "property": "random alloy", "of": {"alloy": "Sr1-xYxPtSn", "x": 0.5}, "method": {"name": "r²SCAN on a special quasirandom cell of 60 atoms, at 0 K and without the entropy of mixing", "program": "The DFT code, and icet 4.0 for the arrangement", "known_error": "We have no test on such alloys, and in our tests on eight alloys of two metals, the mixing energy missed the measured or fitted one by 17 meV per atom on average, and by 48 in Cu–Au."}, "notes": ["Neither end member was found to have moments, and the cell was calculated without spin.", "r²SCAN puts grey tin, the reference for Sn, about 0.1 eV per atom too far below white tin, the metal (against the real difference in Mehl et al., arXiv:2010.07168). So a metal's formation energy can be about 0.1 eV too high for each Sn atom, as our fit to measured intermetallics also finds, with a wide scatter. That changes its energy above the hull only where elemental Sn is a competing phase."], "structure": {"cell": {"a": 7.454, "b": 4.64, "c": 8.014}, "sites": [[{"Sr": 0.5, "Y": 0.5}, "4c", 0.0153, 0.25, 0.1942], ["Pt", "4c", 0.2913, 0.25, 0.906], ["Sn", "4c", 0.1754, 0.25, 0.5817]], "relaxed_in": "r²SCAN", "starting_structure": "one between the relaxed SrPtSn and YPtSn, both begun in the structure of SrPtSn, which is a measured one from the Crystallography Open Database"}, "values": {"mixing_energy_meV_per_atom": 18.0, "interaction_parameter_eV_per_shared_site": 0.216, "formation_energy_eV_per_atom": -1.035, "density_g_per_cm3": 9.64, "volume_Å3_per_atom": 23.1, "volume_above_vegards_law_percent": 0.0}, "ground_state": {"method": "r²SCAN", "program": "dft", "energy_above_hull_meV_per_atom": 24}, "notes_on_the_results": {"notes": ["Among measured and predicted phases the hull is of SrPtSn (Pnma) and YPtSn (P-62m), and lies 6 meV per atom below the end members in this structure, from which the mixing energy is taken.", "The mixing energy takes the end members on the cell's own k-points, and would be 17.8 meV per atom with them on their usual meshes. In our tests on small cells of metals, the k-points left errors of up to 4 meV per atom in the mixing energy.", "The structure is the supercell's average, in SrPtSn's symmetry, and the atoms lie up to 0.20 Å from its sites. A learned potential took the relaxation's first steps, and DFT finished it.", "The formation energy is relative to fcc Sr (ferromagnetic in r²SCAN, unlike the real metal; the moments lower that metal by about 8 meV per Sr atom), hcp Y (ferromagnetic in r²SCAN, unlike the real metal; the moments lower that metal by about 40 meV per Y atom), fcc Pt and grey Sn."]}, "run_times": {"this_property": ["r²SCAN single point, 4 runs (12 atoms): from 10 s (128 k-points, light settings) to 25 s (128 k-points, spin-polarised, light settings) on 4 vCPUs (AMD EPYC), summing to 72 s.", "r²SCAN single point (12 atoms, 320 k-points): 16 s on 16 vCPUs (AMD EPYC).", "r²SCAN relaxation (12 atoms, 128 k-points, 6 steps): 11 s on 16 vCPUs (AMD EPYC).", "r²SCAN single point with band energies (12 atoms, 160 k-points, bands at 160 k-points): 17 s on 16 vCPUs (AMD EPYC).", "r²SCAN single point with density of states (12 atoms, 72 k-points, 576-point k-mesh for the density of states): 12 s on 16 vCPUs (AMD EPYC).", "r²SCAN+SOC single point with density of states (12 atoms, 72 k-points, 576-point k-mesh for the density of states): 40 s on 16 vCPUs (AMD EPYC).", "The learned potential PET-MAD, first guess at the structure, which DFT may not use (12 atoms): 12 s on 4 vCPUs (AMD EPYC).", "r²SCAN single point, 6 runs (12 atoms): from 12 s (128 k-points, light settings) to 27 s (320 k-points) on 4 vCPUs (AMD EPYC), summing to 2.1 min.", "r²SCAN single point, 3 runs: from 24 s (12 atoms, 360 k-points) to 3.9 min (60 atoms, 72 k-points) on 16 vCPUs (AMD EPYC), summing to 4.8 min.", "r²SCAN relaxation, 3 runs: from 11 s (12 atoms, 144 k-points, 5 steps) to 4.2 min (60 atoms, 36 k-points, 5 steps) on 16 vCPUs (AMD EPYC), summing to 4.6 min.", "r²SCAN relaxation (12 atoms, 54 k-points, 6 steps): 22 s on 4 vCPUs (AMD EPYC).", "r²SCAN single point with band energies (12 atoms, 168 k-points, bands at 174 k-points): 13 s on 16 vCPUs (AMD EPYC).", "The learned potential PET-MAD, relaxations of the shaken end members, with the choice of their supercell (60 atoms): 33 s on 4 vCPUs (AMD EPYC).", "icet and the learned potential PET-MAD, search for a special quasirandom structure, and its relaxation to start DFT from (60 atoms): 37 s on 4 vCPUs (AMD EPYC).", "Together these used 3.3 vCPU-hours.", "Of these, the runs added for a random alloy's supercell (methods run: r²SCAN, a learned potential) used 3.1 vCPU-hours.", "A calculation may also rest on runs that weren't added for it.", "Its runs, timed or not, include those on its pure end members."]}}